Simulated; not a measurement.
{"formula": "Sc4GaGeC2", "space_group": "P-6m2", "property": "plasma frequency and Fermi velocity", "method": {"name": "r²SCAN", "program": "The DFT code and BoltzTraP2 26.3.1", "known_error": "In our tests on 28 metals, its plasma frequencies missed the measured ones by 13% in the median and were mostly too high, most of all in the magnets Fe and FeSn, at 1.7 and 2.6 times the measured."}, "notes": ["BoltzTraP2 interpolated the bands from 735 irreducible k-points. The sums over the Fermi surface are at 300 K, without spin–orbit coupling. The plasma frequency is Drude's, unscreened. All electrons are taken to have one mean free path λ, which isn't calculated. Correlations that make electrons heavier are left out."], "structure": {"cell": {"a": 3.307, "c": 14.321}, "sites": [["Sc", "2g", 0, 0, 0.3405], ["Sc", "2h", "1/3", "2/3", 0.168], ["Ga", "1a", 0, 0, 0], ["Ge", "1d", "1/3", "2/3", 0.5], ["C", "2i", "2/3", "1/3", 0.255]], "relaxed_in": "r²SCAN", "starting_structure": "a calculated one from the Open Quantum Materials Database"}, "values": {"plasma_frequency_eV": 4.42, "rms_fermi_velocity_1e5_m_per_s": 7.54, "resistivity_times_mean_free_path_1e-16_ohm_m2": 22.6, "lowest_plasma_frequency_eV": 0.27, "highest_plasma_frequency_eV": 5.41, "resistivity_times_mean_free_path_along_best_axis_1e-16_ohm_m2": 15.1, "resistivity_times_mean_free_path_along_worst_axis_1e-16_ohm_m2": null}, "ground_state": {"method": "r²SCAN", "program": "dft", "energy_above_hull_meV_per_atom": 53, "magnetic_order": "none"}, "notes_on_the_results": {"notes": ["The plasma frequency is 5.41 eV in the ab plane and 0.27 along c, with a root mean square of 4.42. On their own k-mesh, these sums have 0.22 states per eV and atom at the Fermi level.", "The resistivity times λ is 15.1 × 10⁻¹⁶ Ω m² in the ab plane and 4200 along c, with a harmonic mean of 22.6. A product of over 999 isn't given as a value, since it is only rough, and the k-mesh's noise can make it far too low."]}, "run_times": {"this_property": ["r²SCAN single point with band energies, 2 runs (8 atoms, 432 k-points): 19 s (bands at 72 k-points) and 25 s (bands at 132 k-points) on 4 vCPUs (AMD EPYC).", "r²SCAN single point with band energies, 5 runs (8 atoms, 432 k-points): from 13 s (bands at 320 k-points) to 19 s (bands at 735 k-points) on 16 vCPUs (AMD EPYC), summing to 78 s.", "BoltzTraP2, band interpolation and Boltzmann transport, 4 runs (8 atoms, 5 bands): from 5 s (72 irreducible k-points) to 7 s (735 irreducible k-points) on 4 vCPUs (AMD EPYC), summing to 23 s.", "Together these used 25 vCPU-minutes."]}}